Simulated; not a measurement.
{"property": "adsorption energy beyond DFT", "adsorbate": "NH3", "adsorbate_name": "ammonia", "adsorbate_formula": "H3N", "surface": "bare Mo(110)", "series": ["Adsorption of the hydrides of C, N, O and F on bare Mo(110), changing the element", "Adsorption of the hydrides of group 15 on bare Mo(110), changing the element", "Adsorption of ammonia and the methylamines on bare Mo(110), changing the number of methyl groups", "Adsorption of ammonia and the primary amines, RNH2, on bare Mo(110), changing the group R", "Adsorption of NHx on bare Mo(110), changing the number of H", "Adsorption of NH3 on the close-packed faces of bare metals, changing the metal", "Adsorption of NH3 on the metals, nitrides and oxides that meet in selective deposition, changing the surface"], "definition": "The energy of the slab with one adsorbate, less those of the relaxed clean slab and the free adsorbate, so that a negative one means binding. It has no zero-point, thermal or spin–orbit term.", "slab": "The slab was cut from the bulk crystal, with 4 atomic layers. The lowest 2 are held at the bulk's places. Its cell has 64 Mo, and one adsorbate on one side, which is 0.89 per nm².", "structures": "A value beyond DFT is from single points on r²SCAN+rVV10's lattice and structures, and not at its own minimum. The structure with the adsorbate is the lowest found in which it stays whole, from poses that learned potentials proposed. Its N is bonded to 1 Mo of the surface.", "methods": {"RPA": "Exact exchange and the RPA's correlation on PBEsol's orbitals, with PAW, cutoffs of 570 eV for the orbitals and 200 eV for the response, and the DFT code's own corrections for that cutoff and for the mesh. It takes the whole slab, without spin, in a cell 22 Å high, with a shifted 2×2 mesh, and the free adsorbate in a box. The slab has Fermi–Dirac smearing of 0.1 eV.", "the functionals": "Plane-wave PAW DFT, with a dipole correction and Gaussian smearing of 0.2 eV, extrapolated to none. r²SCAN+rVV10 relaxed the slabs at a cutoff of 570 eV with a Γ-centred 3×3 mesh. rev-vdW-DF2, vdW-DF2 and RPBE each relaxed the lowest structure and its references again, with no search of its own (so a looser form may be lower in it) and with the slab scaled to its own lattice, at 510 eV (570 for vdW-DF2). The free adsorbate is in a box, at Γ with 0.01 eV of smearing. The DFT code's cutoffs are the middle of a smooth edge, and its single points have its search for lower electronic states. The slab's runs have no spin."}, "known_errors": {"beyond DFT": "This sort of face and adsorbate is unchecked against measurements. Against 16 measured energies of NH₃ and small organic molecules on Cu, Ag, Au and Pt, RPA erred by 0.12 eV (18%) on average, and missed our marks for changes between like cases; r²SCAN+rVV10 erred by 0.22 eV (31%) in the same cases. In tests of convergence alone, a finer mesh or a higher response cutoff moved the RPA by 0.01 eV (1%) on average.", "the functionals": "Against 16 measured energies of NH₃ and small organic molecules on Cu, Ag, Au and Pt, r²SCAN+rVV10 failed our check. It missed them by 0.22 eV on average (31% of their mean), always binding too strongly, and changes between like cases by 0.22 eV (42%). The other methods' errors in the energies were 11% in rev-vdW-DF2, 34% in vdW-DF2 and 55% in RPBE (4 cases). Against the RPA on its own structures, on Cu, Ru, Mo and TiN, r²SCAN+rVV10 bound molecules more strongly by 0.42 eV on average (44%, in 38 cases), and atoms and radicals by 0.45 eV (12%, in 17). rev-vdW-DF2 did so by 21% and 13%. In 70 random cases, two searches that were at least as thorough as this one differed by over 0.05 eV in five (by up to 1.2 eV, or about 50%), and in a sixth only one of them found a minimum with the molecule whole. So a lower structure is missed in a few per cent or more. In 25 cases, 1.3 to 2 times the area moved the energy by 0.02 eV on average (1%), and 0.19 at most. On ten metallic faces two more held layers moved CO's and O's energies by 0.06 eV on average (2%), and by 0.13 at most."}, "adsorption_energy_eV": {"RPA": -1.04, "r²SCAN+rVV10": -1.22, "rev-vdW-DF2": -1.12, "vdW-DF2": -0.87, "RPBE": -0.68}, "agreement": "All the methods agree on the sign.", "structure": {"about": "In Å, from the slab's nearest atom, with z along the outward normal.", "cell_ang": [[10.891, 0.0, 0.0], [-3.63, 10.268, 0.0], [0.0, 0.0, 24.0]], "adsorbate": ["N -0.02 0.01 2.29", "H -0.74 0.64 2.63", "H 0.87 0.33 2.66", "H -0.21 -0.91 2.66"], "nearest_atoms_of_the_slab": ["Mo 0.00 0.00 0.00", "Mo 2.73 0.01 -0.15", "Mo -0.90 2.58 -0.15", "Mo 0.91 -2.58 -0.15", "Mo -2.73 -0.01 -0.15", "Mo -1.82 -2.58 -0.14", "Mo 1.83 2.58 -0.14", "Mo -3.63 2.57 -0.13", "Mo 0.91 1.28 -2.27", "Mo -0.91 -1.29 -2.27"]}, "run_times": ["the RPA on PBEsol's orbitals, in the DFT code (68 atoms): 197 s on one H100.", "the RPA on PBEsol's orbitals, in the DFT code (64 atoms): 167 s on one H200.", "the RPA on PBEsol's orbitals, for the free adsorbate, in the DFT code (4 atoms): 13 s on one H100."]}